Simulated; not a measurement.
{"series": "Guests making the same hops into vacancies of amorphous Mo₂C, in which only the guest changes", "guest": "Mg", "host": "amorphous Mo₂C", "what": "One Mg atom on a site of Mo, hopping into a vacancy of that site's element beside it. A real glass needn't diffuse by vacancies, which can close up, above all when it's warm.", "method": "Plane-wave PAW DFT in our DFT code, in neutral cells at the host's own lattice, with a Gaussian smearing of 0.1 eV and no vibrational terms. r²SCAN relaxed the atoms to about 0.025 eV/Å, and ran climbing-image elastic bands to 0.06, at the one k-point (¼, ¼, ¼) and without the program's default test that a top has only one unstable direction. Its energies are single points with a search for lower electronic states, on a shifted 2×2×2 mesh, with a smooth cutoff centred on 510 eV, and are extrapolated to no smearing. PBEsol and RPBE have the same structures, scaled to the host's volume in that functional, with no relaxation or search of their own, so a very low barrier can come out negative. They start from r²SCAN's state, or for a foreign guest from V to Ni afresh, with a moment on it.", "search": "The learned potential PET-MAD-S 1.6 tried 24 random vacancies, each with up to three of its nearest like atoms. 24 stayed open at both ends of a hop with a barrier, and each took its easiest such hop. r²SCAN ran 12 of them for the host's own atom, and these are among those that it confirmed. So they aren't a fair sample of all its sites, and probably favour that atom over a guest. A guest starts from that atom's band. The potential also relaxed three bowed paths for it, and r²SCAN ran the lowest that went another way, if that was about as low. Other neighbours' hops, and the vacancy's way back round the guest, weren't tried.", "definitions": "The substitution energy is that of exchanging a host atom for the guest, with both elements as reservoirs. It and the binding count from any lower state to which the host relaxed once its atom was put back (host_settled_by_eV). A vacancy's formation energy is against its own element too. The binding is positive where the guest makes the vacancy cheaper to form. The barrier is the path's top over its start. The activation over the host's own atom is the guest's barrier, less that atom's on the same hop and less the binding. An element's reference is its crystal, relaxed in each functional: hexagonal close-packed Mg; body-centred cubic Mo. A rate is (kT/h) exp(−barrier/kT), with that prefactor assumed, for a guest that is already at the start. It ignores the hop back, and so is no rate of diffusion. Neighbours lie within 0.45 Å of the sum of the two covalent radii. Charges and volumes are Bader's, and are null where the program warned of unstable basins at or beside the guest, and for Be, whose charges proved erratic. Moments are Hirshfeld's, and in a host that is otherwise no magnet a small one on the cell alone may be an artefact. atoms_near lists those within 3.6 Å of the guest, by their x, y and z from it in Å. band is at the one k-point, and gives each image's distance of the guest from its start in Å, and its energy in eV. Of the other bands, an unfinished one was usually stopped as too high, so its top is no saddle, and one to no well ends under 0.05 eV below its top. band's_warnings are the program's own codes. estimated_change_at_a_relaxed_volume_eV comes from the pressures and the bulk modulus, and isn't included in any value.", "lab_check": "This sort of host hasn't been checked. In metallic glasses, changes between guests in the main method's mean activation over the host's own atom missed those in measured activation energies of diffusion by 105% of their size.", "known_errors": "Sites differ, and one guest's barriers in one host scatter by a median 60% of their mean. A missed path leaves a barrier too high. Twice as many bowed paths from another seed moved 48 barriers by a mean of 0.000 eV (0.0% of their mean size). Going from the one k-point to the mesh moved 1309 barriers of voids and vacancies by a mean of 0.05 eV (5% of their mean size), and a 3×3×3 mesh then moved 16 voids' barriers by a mean of 0.02 eV (1% of their mean size). VASP's r²SCAN, on the same structures, differed from 23 barriers by a mean of 0.005 eV (0.5% of their mean size). The test of a top's order left 13 voids' barriers unchanged, 12 of them in metallic glasses. Three more, in trial cells of nitrides, gave no comparison, as the repeat found a lower start. No larger cell was tried.", "the_host": {"cells": "3 periodic cells with no surface, chosen from four or five for a low energy and no strong Bragg peak, though so small a cell can be partly ordered or demixed. Learned potentials quenched them from the melt (NEP89, under 1 GPa, at about 40 and 200 K/ps). The learned PET-MAD-S 1.6 annealed each briefly and kept whichever of 470 or more local disturbances, swaps of unlike atoms among them, lowered it, and r²SCAN relaxed it to about zero stress. Such a glass can still settle further, and a deposited film can be more porous, less pure or crystalline.", "atoms_in_a_cell": {"C": 36, "Mo": 72}, "in_r²SCAN_without_spin": {"density_g_cm3": 9.02, "one_cell's_rough_bulk_modulus_GPa": 280, "states_at_the_Fermi_level_per_eV_and_atom": 0.53, "mean_Bader_charges_e": {"C": -1.48, "Mo": 0.74}}}, "over_the_hops": {"on_Mo_sites": {"substitution_energy_eV": {"count": 4, "mean": {"r²SCAN": 0.66, "PBEsol": 0.84, "RPBE": 0.74}, "r²SCAN's_range": [0.2, 1.14], "r²SCAN's_standard_error": 0.2, "methods'_agreement_beyond_0.05_eV": {"on_each_member's_sign": {"agree": 4, "disagree": 0}, "on_each_pair's_order": {"agree": 5, "disagree": 0, "too_close_to_tell": 1}}}, "binding_to_the_vacancy_eV": {"count": 2, "mean": {"r²SCAN": 0.49, "PBEsol": 0.55, "RPBE": 0.51}, "r²SCAN's_range": [0.21, 0.77], "r²SCAN's_standard_error": 0.28, "methods'_agreement_beyond_0.05_eV": {"on_each_member's_sign": {"agree": 2, "disagree": 0}, "on_each_pair's_order": {"agree": 1, "disagree": 0}}}, "barrier_eV": {"count": 2, "mean": {"r²SCAN": 0.24, "PBEsol": 0.21, "RPBE": 0.21}, "r²SCAN's_range": [0.1, 0.38], "r²SCAN's_standard_error": 0.14, "methods'_agreement_beyond_0.05_eV": {"on_each_member's_sign": {"agree": 2, "disagree": 0}, "on_each_pair's_order": {"agree": 1, "disagree": 0}}}, "activation_over_the_host's_own_atom_eV": {"count": 2, "mean": {"r²SCAN": -1.41, "PBEsol": -1.48, "RPBE": -1.38}, "r²SCAN's_range": [-2.24, -0.58], "r²SCAN's_standard_error": 0.83, "methods'_agreement_beyond_0.05_eV": {"on_each_member's_sign": {"agree": 2, "disagree": 0}, "on_each_pair's_order": {"agree": 1, "disagree": 0}}}}}, "hops": [{"hop": 1, "cell": 1, "between_sites_of": "Mo", "no_barrier": "The guest hardly rests at its start, as its path rises by under 0.05 eV, on the band or in the single points.", "no_binding": "The pair falls from its start with hardly any barrier, so that is no resting place.", "substitution_energy_eV": {"r²SCAN": 0.72, "PBEsol": 0.83, "RPBE": 0.77}, "barrier_of_the_host's_own_atom_eV": {"r²SCAN": 0.32, "PBEsol": 0.25, "RPBE": 0.34}, "vacancy's_formation_energy_with_no_guest_eV": {"r²SCAN": 1.56, "PBEsol": 1.97, "RPBE": 1.5}, "in_r²SCAN": {"with_no_vacancy": {"distance_from_the_site_Å": 0.2, "neighbours": {"C": {"count": 2, "shortest_Å": 2.31, "mean_Å": 2.44}, "Mo": {"count": 10, "shortest_Å": 2.61, "mean_Å": 2.84}}, "charge_e": 1.55, "volume_Å³": 5.0, "moment_μB": 0.0}, "at_the_start": {"neighbours": {"C": {"count": 2, "shortest_Å": 2.19, "mean_Å": 2.34}, "Mo": {"count": 8, "shortest_Å": 2.7, "mean_Å": 2.95}}, "charge_e": 1.6, "volume_Å³": 5.9, "moment_μB": 0.0, "atoms_near": "C 1.29 0.68 1.63; C -1.83 -1.63 -0.50; Mo 0.40 1.50 -2.21; Mo -1.20 -0.87 -2.42; C -1.12 2.44 -1.01; Mo 0.90 -1.49 2.29; Mo -2.14 -1.04 1.65; Mo 2.30 1.81 -0.12; Mo -0.35 -2.95 0.10; Mo 2.43 -1.95 -0.20; Mo 2.17 -0.56 -2.41; C -0.93 -0.76 3.38; Mo -2.61 1.52 -1.95"}}}, {"hop": 2, "cell": 1, "between_sites_of": "Mo", "barrier_eV": {"r²SCAN": 0.1, "PBEsol": 0.08, "RPBE": 0.1}, "end_over_start_eV": {"r²SCAN": -0.3, "PBEsol": -0.31, "RPBE": -0.26}, "substitution_energy_eV": {"r²SCAN": 1.14, "PBEsol": 1.4, "RPBE": 1.23}, "binding_to_the_vacancy_eV": {"r²SCAN": 0.77, "PBEsol": 0.81, "RPBE": 0.74}, "activation_over_the_host's_own_atom_eV": {"r²SCAN": -2.24, "PBEsol": -2.29, "RPBE": -2.2}, "barrier_of_the_host's_own_atom_eV": {"r²SCAN": 1.57, "PBEsol": 1.57, "RPBE": 1.57}, "vacancy's_formation_energy_with_no_guest_eV": {"r²SCAN": 2.3, "PBEsol": 2.8, "RPBE": 2.22}, "log10_of_the_hop's_rate_per_s": {"100 °C": {"r²SCAN": 11.6, "PBEsol": 11.8, "RPBE": 11.5, "spread": 0.3}, "400 °C": {"r²SCAN": 12.4, "PBEsol": 12.5, "RPBE": 12.4, "spread": 0.1}}, "in_r²SCAN": {"with_no_vacancy": {"distance_from_the_site_Å": 0.0, "neighbours": {"C": {"count": 4, "shortest_Å": 2.18, "mean_Å": 2.28}, "Mo": {"count": 11, "shortest_Å": 2.77, "mean_Å": 2.96}}, "charge_e": 1.64, "volume_Å³": 4.7, "moment_μB": 0.0}, "at_the_start": {"neighbours": {"C": {"count": 4, "shortest_Å": 2.2, "mean_Å": 2.39}, "Mo": {"count": 9, "shortest_Å": 2.8, "mean_Å": 2.99}}, "charge_e": 1.64, "volume_Å³": 5.4, "moment_μB": 0.0, "atoms_near": "C -1.73 1.32 -0.30; C 1.68 -0.56 1.55; C -0.59 -1.18 -2.03; C -1.14 -0.30 2.30; Mo 2.79 0.23 -0.03; Mo -1.30 1.88 1.64; Mo -0.91 -2.65 -0.52; Mo -2.41 -0.28 -1.52; Mo 1.32 2.49 0.86; Mo 1.70 -2.48 0.39; Mo 1.58 -1.53 -2.17; Mo -2.90 -0.27 1.10; C 2.25 2.06 -0.90; Mo 0.56 0.89 3.21; Mo 0.62 -1.76 2.93"}, "at_the_top": {"neighbours": {"C": {"count": 2, "shortest_Å": 2.15, "mean_Å": 2.21}, "Mo": {"count": 7, "shortest_Å": 2.74, "mean_Å": 2.97}}, "charge_e": 1.65, "volume_Å³": 5.8, "moment_μB": 0.0, "atoms_near": "C -1.89 0.99 0.25; C -0.73 -1.55 -1.50; C 2.09 1.70 -0.34; Mo 2.68 -0.11 0.57; C 1.55 -0.88 2.13; Mo -2.57 -0.64 -0.96; Mo 1.23 2.17 1.46; Mo 1.51 -1.89 -1.62; Mo -1.38 1.50 2.19; Mo -1.03 -2.93 0.07; C -1.25 -0.64 2.88; Mo 1.57 -2.78 0.96; Mo -2.99 -0.60 1.66; C -0.68 1.36 -3.16; Mo -0.85 -0.71 -3.34"}, "moving_most_across_the_top": "the guest", "at_the_end": {"neighbours": {"C": {"count": 4, "shortest_Å": 2.27, "mean_Å": 2.35}, "Mo": {"count": 11, "shortest_Å": 2.95, "mean_Å": 3.14}}, "charge_e": 1.67, "volume_Å³": 5.5, "moment_μB": 0.0}, "jump_Å": 1.91, "neighbours_left_behind": 7, "other_atoms_that_moved_over_1_Å": [], "band": [[0.0, 0.0], [0.2, 0.02], [0.5, 0.07], [0.7, 0.08], [0.8, 0.07], [1.3, -0.11], [1.6, -0.25], [1.9, -0.33]], "moved_with_spin": false, "rise_in_the_cell's_pressure_from_start_to_top_GPa": -0.08, "estimated_change_at_a_relaxed_volume_eV": {"barrier": 0.0}}}, {"hop": 3, "cell": 2, "between_sites_of": "Mo", "no_barrier": "The guest hardly rests at its start, as its path rises by under 0.05 eV, on the band or in the single points.", "no_binding": "The pair falls from its start with hardly any barrier, so that is no resting place.", "substitution_energy_eV": {"r²SCAN": 0.2, "PBEsol": 0.34, "RPBE": 0.27}, "barrier_of_the_host's_own_atom_eV": {"r²SCAN": 0.85, "PBEsol": 0.68, "RPBE": 0.78}, "vacancy's_formation_energy_with_no_guest_eV": {"r²SCAN": 2.46, "PBEsol": 2.88, "RPBE": 2.36}, "in_r²SCAN": {"with_no_vacancy": {"distance_from_the_site_Å": 0.1, "neighbours": {"C": {"count": 2, "shortest_Å": 2.21, "mean_Å": 2.35}, "Mo": {"count": 10, "shortest_Å": 2.63, "mean_Å": 2.88}}, "charge_e": 1.58, "volume_Å³": 5.1, "moment_μB": 0.0}, "at_the_start": {"neighbours": {"C": {"count": 1, "shortest_Å": 2.32, "mean_Å": 2.32}, "Mo": {"count": 8, "shortest_Å": 2.67, "mean_Å": 2.89}}, "charge_e": 1.56, "volume_Å³": 6.1, "moment_μB": 0.0, "atoms_near": "C 2.25 0.46 0.36; Mo -2.51 0.06 0.91; C -0.28 0.27 2.65; Mo 2.13 -1.71 0.01; C 0.22 1.17 -2.56; Mo 2.07 0.12 -1.98; Mo -1.88 0.62 -2.10; Mo 1.69 -0.42 2.35; Mo -0.99 -1.79 2.09; Mo 0.02 2.69 -1.17; C -2.94 -0.74 -0.89; Mo 1.70 2.25 1.57; Mo -0.87 2.36 2.32"}}}, {"hop": 4, "cell": 3, "between_sites_of": "Mo", "barrier_eV": {"r²SCAN": 0.38, "PBEsol": 0.33, "RPBE": 0.32}, "end_over_start_eV": {"r²SCAN": -0.09, "PBEsol": -0.18, "RPBE": -0.12}, "substitution_energy_eV": {"r²SCAN": 0.58, "PBEsol": 0.78, "RPBE": 0.69}, "binding_to_the_vacancy_eV": {"r²SCAN": 0.21, "PBEsol": 0.28, "RPBE": 0.28}, "activation_over_the_host's_own_atom_eV": {"r²SCAN": -0.58, "PBEsol": -0.66, "RPBE": -0.57}, "barrier_of_the_host's_own_atom_eV": {"r²SCAN": 0.75, "PBEsol": 0.71, "RPBE": 0.61}, "vacancy's_formation_energy_with_no_guest_eV": {"r²SCAN": 1.33, "PBEsol": 1.71, "RPBE": 1.27}, "log10_of_the_hop's_rate_per_s": {"100 °C": {"r²SCAN": 7.7, "PBEsol": 8.5, "RPBE": 8.5, "spread": 0.8}, "400 °C": {"r²SCAN": 10.3, "PBEsol": 10.7, "RPBE": 10.7, "spread": 0.4}}, "in_r²SCAN": {"with_no_vacancy": {"distance_from_the_site_Å": 0.1, "neighbours": {"C": {"count": 3, "shortest_Å": 2.29, "mean_Å": 2.41}, "Mo": {"count": 10, "shortest_Å": 2.6, "mean_Å": 2.85}}, "charge_e": 1.59, "volume_Å³": 4.8, "moment_μB": 0.0}, "at_the_start": {"neighbours": {"C": {"count": 3, "shortest_Å": 2.24, "mean_Å": 2.38}, "Mo": {"count": 10, "shortest_Å": 2.62, "mean_Å": 2.98}}, "charge_e": 1.6, "volume_Å³": 5.1, "moment_μB": 0.0, "atoms_near": "C 1.04 1.98 -0.09; C -1.08 0.34 2.01; C 1.86 -1.13 -1.43; Mo 1.33 -2.21 0.42; Mo -2.64 0.23 0.58; Mo -0.66 2.13 -1.57; Mo 2.67 0.44 -0.46; Mo -1.09 -1.69 2.14; Mo -1.57 -0.28 -2.51; Mo -1.78 -2.46 -0.71; Mo 1.35 0.28 -3.01; Mo 0.48 -2.36 -2.28; Mo -1.05 2.40 2.05; C -2.87 -1.82 1.03"}, "at_the_top": {"neighbours": {"C": {"count": 2, "shortest_Å": 2.05, "mean_Å": 2.1}, "Mo": {"count": 8, "shortest_Å": 2.66, "mean_Å": 2.96}}, "charge_e": 1.59, "volume_Å³": 5.6, "moment_μB": 0.0, "atoms_near": "C -1.71 0.06 1.13; C 0.66 1.72 -1.13; Mo 2.18 0.11 -1.51; Mo 0.73 -2.50 -0.69; Mo -1.60 -2.03 1.16; Mo -1.62 2.15 1.13; Mo 1.99 2.28 0.44; Mo -3.04 -0.06 -0.45; Mo -0.74 0.26 3.11; Mo -1.08 1.75 -2.48; C 1.43 -1.47 -2.49; Mo 3.02 -1.46 0.66; Mo 0.86 -2.07 2.63; C 3.41 0.61 0.26; C 0.05 -3.32 1.15"}, "moving_most_across_the_top": "the guest", "at_the_end": {"neighbours": {"C": {"count": 3, "shortest_Å": 2.24, "mean_Å": 2.43}, "Mo": {"count": 10, "shortest_Å": 2.7, "mean_Å": 2.96}}, "charge_e": 1.6, "volume_Å³": 5.2, "moment_μB": 0.0}, "jump_Å": 2.3, "neighbours_left_behind": 7, "other_atoms_that_moved_over_1_Å": [], "band": [[0.0, 0.0], [0.3, 0.09], [0.9, 0.32], [1.1, 0.35], [1.6, 0.21], [2.0, -0.02], [2.3, -0.12]], "moved_with_spin": false, "rise_in_the_cell's_pressure_from_start_to_top_GPa": 0.24, "estimated_change_at_a_relaxed_volume_eV": {"barrier": 0.0}}}], "run_times": ["r²SCAN relaxations and elastic bands in our DFT code, for a hop into a vacancy, 4 runs (107 atoms): 26 to 34 s each on one H200.", "searches for lower electronic states, and single points in r²SCAN, PBEsol and RPBE, in our DFT code, 5 runs (107 to 108 atoms): 27 to 96 s each on one H200.", "a search for paths on the learned potential PET-MAD-S 1.6, 4 runs (107 atoms): 68 to 545 s each on 4 vCPUs (AMD EPYC).", "r²SCAN relaxations and elastic bands in our DFT code, for a hop into a vacancy, 4 runs (107 atoms): 22 to 33 s each on one H100.", "searches for lower electronic states, and single points in r²SCAN, PBEsol and RPBE, in our DFT code, 10 runs (107 to 108 atoms): 29 to 97 s each on one H100.", "r²SCAN relaxations in our DFT code, of a guest on the host's site, 4 runs (108 atoms): 100 to 129 s each on 8 vCPUs (AMD EPYC 9755).", "r²SCAN relaxation of an element's crystal in our DFT code, 2 runs (1 to 2 atoms): 7 to 9 s each on 8 vCPUs (AMD EPYC).", "PBEsol relaxation of an element's crystal in our DFT code, 2 runs (1 to 2 atoms): 6 to 7 s each on 8 vCPUs (AMD EPYC).", "RPBE relaxation of an element's crystal in our DFT code, 2 runs (1 to 2 atoms): 6 to 7 s each on 8 vCPUs (AMD EPYC)."]}